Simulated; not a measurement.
{"formula": "FeSO4·H2O", "space_group": "C2/c", "property": "relaxed structure and ground state", "method": {"name": "B3LYP", "program": "dft", "in_general": "The crystal is relaxed with density functional theory in a plane-wave PAW code, using B3LYP, a hybrid functional that was fitted to molecules, with a fifth of exact exchange, with spin. DFT starts from a learned potential's guess (PET-MAD or PET-OMat) where that lies near the starting structure, and from the starting structure too where the guess goes far. A few collinear magnetic orders are tried wherever a moment survives, and the relaxation keeps the starting symmetry unless such an order lowers it. All this is at 0 K, for perfectly ordered crystals, without zero-point energy, spin–orbit coupling, a Hubbard U or long-range dispersion forces. Here r²SCAN relaxes each crystal first and searches its magnetic orders. B3LYP then relaxes it again on a coarser k-mesh, and its energy is corrected to the usual mesh by the change that r²SCAN shows between the two. In HSE06, where we tested it, that leaves an error of about 2 meV per atom in an insulator, and up to 20 in a metal. Where both functionals give a crystal no moments and a gap of over 0.15 eV, and r²SCAN shows that the coarser mesh displaces its structure, that is corrected in the same way."}, "structure": {"cell": {"a": 7.025, "b": 7.804, "c": 7.788, "beta": 115.14}, "sites": [["Fe", "4c", 0.25, 0.25, 0], ["H", "8f", 0.0857, 0.0352, 0.7087], ["S", "4e", 0, 0.4155, 0.25], ["O", "4e", 0, 0.8915, 0.25], ["O", "8f", 0.024, 0.3088, 0.1057], ["O", "8f", 0.1897, 0.4723, 0.8403]], "relaxed_in": "B3LYP", "starting_structure": "a measured one from the Crystallography Open Database", "before_relaxation": {"space_group": "C2/c", "cell": {"a": 7.116, "b": 7.518, "c": 7.599, "beta": 116.31}, "sites": [["Fe", "4c", 0.25, 0.25, 0], ["H", "8f", 0.0475, 0.0166, 0.6871], ["S", "4e", 0, 0.3962, 0.25], ["O", "4e", 0, 0.8989, 0.25], ["O", "8f", 0.0289, 0.2839, 0.1058], ["O", "8f", 0.1868, 0.4918, 0.8499]]}}, "values": {"volume_Å3_per_atom": 10.74, "density_g_per_cm3": 2.92, "formation_energy_eV_per_atom": -1.381, "band_gap_eV": 4.16, "least_direct_gap_eV": 4.16, "magnetic_order": "antiferromagnetic", "net_spin_moment_μB_per_formula_unit": 0.0, "largest_atomic_spin_moment_μB": 3.46}, "measured": ["Measured at 298 K: a = 7.116 Å, b = 7.518 Å, c = 7.599 Å and β = 116.31° (Kaduk, Acta Crystallographica B, 2002; COD 2103101). The relaxed volume is 6.1% larger. In the measured cell, the relaxed fractional coordinates put every atom but H within 0.19 Å of its measured place, and every H within 0.29 Å. A measured place of H is often rough, above all where it was found with X-rays, which hardly see H and put it too near the atom that it is bonded to."], "notes_on_the_results": {"notes": ["Relaxed FeSO₄·H₂O: space group C2/c, 18 atoms in the primitive cell, 10.74 Å³ per atom, 2.92 g/cm³", "Neighbours: Fe has 6 O (2 at 2.07, 2 at 2.13 and 2 at 2.28 Å) [FeO₆ octahedron, angles 87 to 93°]. H has 1 O at 0.98 Å, and faces 1 O at 1.84 Å (O–H···O 158°). S has 4 O (2 at 1.47 and 2 at 1.50 Å). O1 has 2 H at 0.98 Å (108° apart) and 2 Fe at 2.28 Å (Fe–O–Fe 122°). O2 has 1 S at 1.47 Å and 1 Fe at 2.13 Å (S–O–Fe 140°). O3 has 1 S at 1.50 Å and 1 Fe at 2.07 Å (S–O–Fe 133°). The shortest Fe–Fe distance is 3.98 Å.", "DFT ends in this structure both from the starting structure and from a learned potential's guess. Those two relaxations were in r²SCAN, from whose result B3LYP went on.", "Formation energy: −1.381 eV per atom, from ferromagnetic bcc Fe (space group Im-3m), H₂ molecules, orthorhombic S₈ (space group Fddd) and O₂ molecules.", "Magnetism: antiferromagnetic, with no net moment. Spins are opposed in all of the Fe–Fe pairs at 3.98 Å and in all at 5.25 Å. The spins form alternating (100) layers, 3.2 Å apart. The moments within atomic spheres, whose radii are about 0.4 of each atom's shortest bond and so grow with it, are Fe ±3.46 μB. r²SCAN searched the magnetic orders from nine collinear starts, and its best with opposed spins was then relaxed in B3LYP, as were parallel spins. In B3LYP it lies 8.6 meV per Fe below them. In r²SCAN itself, the best order with opposed spins lies 14.1 meV per Fe below parallel spins.", "r²SCAN had relaxed the crystal to 10.13 Å³ per atom.", "Band gap (B3LYP): 4.16 eV, direct. That is in the zone of the magnetic cell, which is twice as large as the crystal's primitive cell and folds its bands. On this structure r²SCAN's gap is 1.38 eV, and direct."]}, "run_times": {"this_calculation": ["r²SCAN single point, 10 runs: from 8 s (18 atoms, 36 k-points, light settings) to 23 s (36 atoms, 18 k-points, spin-polarised, light settings) on 4 vCPUs, summing to 2.2 min.", "r²SCAN single point, 11 runs (spin-polarised): from 6 s (36 atoms, 24 k-points, light settings) to 21 s (36 atoms, 120 k-points) on 16 vCPUs, summing to 2.3 min.", "r²SCAN relaxation, 2 runs (18 atoms, spin-polarised, 8 steps): 10 s (32 k-points) and 13 s (48 k-points) on 16 vCPUs (Intel Xeon).", "B3LYP single point, 2 runs (spin-polarised): 52 s (18 atoms, 48 k-points) and 98 s (36 atoms, 24 k-points) on 16 vCPUs (AMD EPYC).", "PBEsol+U single point, 4 runs (spin-polarised): from 8 s to 18 s (both of those: 36 atoms, 8 k-points) on 4 vCPUs (AMD EPYC), summing to 47 s.", "PBEsol+U search for the lowest filling of the orbitals, 2 runs (spin-polarised, light settings): 30 s (18 atoms, 18 k-points) and 42 s (36 atoms, 8 k-points) on 4 vCPUs (AMD EPYC).", "B3LYP single point, 2 runs (spin-polarised): 2.5 min (18 atoms, 48 k-points) and 6.8 min (36 atoms, 24 k-points) on 16 vCPUs (AMD EPYC).", "B3LYP relaxation, 2 runs (spin-polarised): 2.6 min (18 atoms, 48 k-points, 8 steps) and 4.3 min (36 atoms, 24 k-points, 9 steps) on 16 vCPUs (AMD EPYC).", "r²SCAN single point with band energies, 2 runs (36 atoms, 120 k-points, spin-polarised): 21 s (bands at 25 k-points) and 27 s (bands at 78 k-points) on 16 vCPUs (AMD EPYC).", "B3LYP single point with band energies (36 atoms, 20 k-points, bands at 2 k-points, spin-polarised): 2.1 min on 16 vCPUs (AMD EPYC).", "Together these used 6.8 vCPU-hours."]}}